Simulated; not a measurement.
{"formula": "Sc5MgZn4", "space_group": "P4/mmm", "property": "electric field gradients and quadrupole couplings", "method": {"name": "r²SCAN", "program": "dft", "known_error": "In our tests on 74 crystals, 83 quadrupole couplings of various elements lay typically 10% from the measured ones, and within 25% four times in five, though small ones can be far off."}, "notes": ["The gradients are for atoms at rest. Vzz is the tensor's principal value of largest size. A coupling is the size of eQVzz/h, for the isotope's tabulated quadrupole moment Q (Stone, IAEA, INDC(NDS)-0833, 2021). A site's number counts its element's sites in the structure's order."], "caution": "Some of these results are doubtful; see the notes after them.", "structure": {"cell": {"a": 3.339, "c": 17.448}, "sites": [["Sc", "1a", 0, 0, 0], ["Sc", "2g", 0, 0, 0.1904], ["Sc", "2g", 0, 0, 0.3789], ["Mg", "1d", 0.5, 0.5, 0.5], ["Zn", "2h", 0.5, 0.5, 0.0956], ["Zn", "2h", 0.5, 0.5, 0.2862]], "relaxed_in": "r²SCAN", "starting_structure": "a calculated one from the Alexandria database"}, "values": {"sites": {"Sc1": {"Vzz_1e21_V_per_m2": 0.05, "asymmetry": 0.0, "Vzz_axis": "along c", "isotope": "45Sc", "quadrupole_coupling_size_MHz": 0.275, "highest_NQR_line_MHz": 0.059}, "Sc2": {"Vzz_1e21_V_per_m2": 0.09, "asymmetry": 0.0, "Vzz_axis": "along c", "isotope": "45Sc", "quadrupole_coupling_size_MHz": 0.456, "highest_NQR_line_MHz": 0.098}, "Sc3": {"Vzz_1e21_V_per_m2": 0.14, "asymmetry": 0.0, "Vzz_axis": "along c", "isotope": "45Sc", "quadrupole_coupling_size_MHz": 0.734, "highest_NQR_line_MHz": 0.157}, "Mg": {"Vzz_1e21_V_per_m2": -0.14, "asymmetry": 0.0, "isotope": "25Mg", "quadrupole_coupling_size_MHz": 0.673, "highest_NQR_line_MHz": 0.202}, "Zn1": {"Vzz_1e21_V_per_m2": -0.11, "asymmetry": 0.0, "isotope": "67Zn", "quadrupole_coupling_size_MHz": 0.331, "highest_NQR_line_MHz": 0.099}, "Zn2": {"Vzz_1e21_V_per_m2": 0.01}}}, "ground_state": {"method": "r²SCAN", "program": "dft", "energy_above_hull_meV_per_atom": 4, "magnetic_order": "none"}, "notes_on_the_results": {"notes": ["At Sc2, a coarser mesh of k-points changes the gradient by 8%.", "At Mg, Zn1 and Zn2, a coarser mesh of k-points may change the gradient by up to a quarter, or by 0.04 × 10²¹ V/m² where it is small.", "At Zn2 the asymmetry comes out as 0.00, and 67Zn's coupling and highest NQR line as 0.043 and 0.013 MHz. Only Vzz is given as a value, and it shows only that the gradient is near zero, since in a metal so small a one may be mostly the k-mesh's noise."]}, "run_times": {"this_property": ["r²SCAN single point with electric field gradients (10 atoms, 2,028 k-points): 17 s on 16 vCPUs (AMD EPYC).", "r²SCAN single point with electric field gradients (10 atoms, 968 k-points): 43 s on 4 vCPUs (AMD EPYC).", "Together these used 7.4 vCPU-minutes."]}}